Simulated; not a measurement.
{"film": "amorphous InGaZnO₄", "defect": "one added H", "series": "Added H atoms in amorphous InGaZnO₄, from site to site", "method": "Plane-wave PAW DFT in our DFT code, at the one k-point (¼, ¼, ¼) and at the film's own fixed lattice. r²SCAN found the structures, with the middle of a smooth cutoff at 330 eV in the searches and then at 540 eV. HSE06, DD-PBE0 and HISS are single points at those structures, at 510 eV. DD-PBE0 has 1/ε∞ = 0.276 of exact exchange, by the film's calculated ε∞, and HISS is a double range-separated hybrid. An even number of electrons was relaxed without spin, and then tested for a lower magnetic state in r²SCAN, but in the hybrids only at saddles with a narrow gap. \"HSE06, relaxed\" is no single point, but has each structure converged again in HSE06. At each charge DFT relaxed starting structures about the site, and for a full shell that stayed there a learned potential proposed more. The lowest form at the site was taken, which needn't be the lowest in the cell. Where hops were searched, it then settled, step by step, into any lower minimum that it reaches with its electrons kept, either over less than 0.2 eV or, if that minimum is no hop away, by a way no higher than its lowest hop. Values are for the settled form unless they say otherwise. H was searched throughout one sphere, of radius 3.5 Å about an O, so its forms lie at different places. At +1 it's a hydroxyl. At −1 it was searched as H⁻ on metal, and separately as a hydroxyl beside two electrons that metals trap within 4.2 Å of the H, and a level takes the lower of those in each method unless it says otherwise. That second search mostly began by drawing two metals together as the O between them made way. It had no learned potential, hops or settling, so how fast its form arises is unknown, and charge 0 wasn't started from it. A formation energy has the Fermi level at the conduction edge, counts O from ½O₂ and H from ½H₂ at rest, and has Kumagai and Oba's correction for a charge's images. A level (q/q′) is the Fermi level at which those charges tie. Levels are counted from the same method's conduction edge in the perfect cell, with its atoms at rest, so a negative one is in the gap and a positive one in the band. That edge is at Γ, from a 2×2×2 mesh. Electrons that spread over more than a quarter of the atoms are the band's, and give no value. Atoms' shares and charges, lengths and harmonic wavenumbers are r²SCAN's. A free energy adds the ideal gas and three modes for each atom that comes or goes, and no other change in the film's vibrations or edges. To see whether the glass itself had relaxed, each full shell's form was undone, with any missing O put back in the best of up to 25 holes. A form one hop away wasn't, and may include such a gain. It's the end of one of the lowest few hops, and others may end lower. In, Ga and Zn count as bonded to O within 2.65, 2.35 and 2.5 Å, and to H within 2.45, 2.2 and 2.25. A bond to O is broken or made if it passes that by 0.15 Å on both sides. Coordinates are in Å from the O, the vacant site, the H or the middle of two H.", "film's_making": "The film is modelled by 8 cubic, periodic and stoichiometric cells of 168 atoms, with no surface and no hydrogen of their own. A learned potential cooled each from a melt, at 10 K/ps from 1,900 to 700 K, at no pressure. r²SCAN relaxed the cells to zero pressure, though a cube keeps a shear stress of about 1 GPa, and aged them: it put a vacancy (neutral, and +2) or a proton at each O, or a hydride beside each metal atom, relaxed, undid that and relaxed again, and kept any form that was over 0.04 eV lower with no O–O or metal–metal bond. A wider search can still find lower ones. A sputtered or ALD film isn't made so, and its structure may differ.", "known_errors": "At 34 sites r²SCAN's search was repeated with twice the effort and another seed. Of their 60 forms, 49 kept their energy within 0.05 eV. Seven came out lower, by up to 0.4 eV (about 30% of r²SCAN's gap), and four higher, by up to 0.75. Forms in five compositions were relaxed again in cells eight times as large, in r²SCAN at the lower cutoff and with no new search. Some bare vacancies then gave their electrons to the band, and fell by 0.4 to 1.5 eV (30% of r²SCAN's gap or more), so the small cell can hold forms that a film wouldn't. They were all three neutral ones whose filled level lay within 0.3 eV of the conduction edge, three of 13 from there to 0.7, and seven of nine at +1 within 0.6, but none of 13 deeper forms. With electrons kept at the defect, 39 levels moved by 0.05 eV (root mean square; 4% of that gap), and 81 formation energies by 0.06, but 20 others, in which more than five atoms move over 0.5 Å, by 0.18 (15%). At the same structures, 16 r²SCAN levels differed in VASP by 0.04 eV, and 40 formation energies by 0.07 (root mean squares; 3 and 5% of the gap). From each method's conduction edge, 29 levels lay on average 0.57 eV higher in r²SCAN than in the RPA with G₀W₀'s edge, and 0.40 higher in HSE06 (19 and 14% of G₀W₀'s gap). DD-PBE0's and HISS's differed from the RPA's by 2 and 5% of it (root mean squares), though their gaps are 17% wider. Those tests were made before the hydroxyl was searched at −1. With about twice the starts its energy stayed within 0.05 eV at 17 of 24 sites, fell at six, by up to 0.3 eV (about 25% of r²SCAN's gap), and rose at one, by 0.4. A site then also starts from the whole cell's other minima, which lowered about one in eight, by a median of 0.3 eV and up to 1.2. Others may be missed by as much. In cells eight times as large, 20 forms with two electrons trapped beside one H were relaxed again too. Five of the nine whose filled level lay over r²SCAN's conduction edge or within 0.3 eV of it gave them to the band, but none of 11 deeper ones. With their electrons kept, their levels moved by 0.05 eV (root mean square; 3% of r²SCAN's gap). With the hydroxyl, 13 r²SCAN levels differed in VASP by 0.02 eV (2% of the gap), and 11 lay on average 0.57 eV over the RPA's, HSE06's 0.36 over, DD-PBE0's 0.04 under and HISS's 0.06 over (19, 12, 1 and 2% of G₀W₀'s gap). The correction for images puts its whole charge at the H, which by a model of two point charges lowers its level by about 0.02 eV.", "lab_check": "We found no measured thermodynamic level or formation energy of this defect in an amorphous film, so those and their trends with composition are unchecked. r²SCAN and HSE06 make H a shallow donor in crystalline ZnO, In₂O₃ and β-Ga₂O₃, as H or muonium is observed to be, while DD-PBE0 and HISS put its (+1/−1) level 0.3 eV under β-Ga₂O₃'s conduction edge. In dense amorphous InGaZnO₄ each method makes the lowest H⁺ stabler than the lowest H⁻ up to the conduction edge, in all eight cells, and in HSE06 no neutral atom was stable at any of 58 sites, as measured carriers and muons imply. A hydroxyl beside two trapped electrons, which was searched after that check, is stabler than the cell's lowest H⁺ at the edge in one of them in DD-PBE0 and HISS, and in none in r²SCAN or HSE06. With no bar set, H⁻'s filled level there (at the 50 or so sites where it stood out from the valence band) was on average 27% shallower in HSE06 than a measured state that grows with H but may be OH's, and 3 to 6% deeper in HISS and DD-PBE0. Five of hydrogen's harmonic wavenumbers in crystalline ZnO and In₂O₃ were 5.3% from measured ones in r²SCAN (root mean square, with the stretches' anharmonicity taken out), which just misses our bar of 5%. HSE06's gap of amorphous InGaZnO₄ is 21% under measured ones, and DD-PBE0's and HISS's are 8 to 9% over.", "cell": {"atoms": "In24 Ga24 Zn24 O96", "side_Å": 12.96, "film's_density_g/cm³": 5.84}, "site": "cell 4, site 102, an O that was chosen at random, apart from its cell's others", "cell's_gap_eV": {"r²SCAN": 1.54, "HSE06": 2.65, "DD-PBE0": 3.6, "HISS": 3.55, "HSE06, relaxed": 2.73}, "calculated_static_permittivity_in_the_correction": 13.1, "charges": [{"charge": "+1", "starting_structures": "56, of which 9 went to another place or bonding", "hydrogen_is": "a hydroxyl", "hydrogen": [{"nearest_O_Å": 1.016, "next_O_Å": 1.55, "between_those_O_Å": 2.54, "nearest_O's_metals": "Zn at 1.94 Å (4 O), In at 2.15 Å (5 O), In at 2.30 Å (5 O)", "Bader_charge_e": 0.62}], "from_the_chosen_site_Å": 3.15, "film's_change": {"furthest_move": "O by 0.52 Å", "move_over_0.5_Å": "1 O"}, "atoms_within_3.5_Å_xyz": "H 0.00 0.00 0.00; O -0.23 0.56 0.82; O -0.08 -0.64 -1.41; In -1.77 -1.06 1.33; Ga 0.91 0.67 -2.20; Zn 0.95 0.18 2.31; In -0.51 2.45 -0.17; O 1.66 1.83 -0.99; O -2.73 0.15 -0.14; O -0.71 1.79 -2.21; In -2.10 0.01 -2.13; O -1.35 -2.70 0.21; O 2.73 -0.31 1.49; O -0.39 -1.13 2.90; In -0.15 -2.71 -1.63; Zn 3.07 0.84 -0.03; O 1.54 -3.03 -0.41", "H's_wavenumbers_cm⁻¹": [2718, 1307, 1041], "formation_energy_eV": {"r²SCAN": -0.71, "HSE06": -0.49, "DD-PBE0": -0.09, "HISS": -0.1, "HSE06, relaxed": -0.46}, "of_which_the_images'_correction_in_r²SCAN_eV": 0.13, "a_lower_form_one_hop_away": {"hop": "the proton moves to another O", "barrier_in_r²SCAN_eV": 0.77, "formation_energy_eV": {"r²SCAN": -0.8, "HSE06": -0.57, "DD-PBE0": -0.17, "HISS": -0.14, "HSE06, relaxed": -0.54}}}, {"charge": "0", "searched_without": "any start from the hydroxyl beside trapped electrons, which with one electron may be a form too, and the lowest", "starting_structures": "2, of which 1 gave electrons to the conduction band", "hydrogen_is": "H on metal", "hydrogen": [{"nearest_O_Å": 2.425, "its_metals": "Zn at 1.78 Å (4 O)", "Bader_charge_e": -0.06}], "from_the_chosen_site_Å": 3.11, "film's_change": {"furthest_move": "O by 0.14 Å"}, "formation_energy_eV": {"r²SCAN": 2.01, "HSE06": 2.27, "DD-PBE0": 2.29, "HISS": 2.33, "HSE06, relaxed": 2.25}}, {"charge": "−1", "searched_as": "H⁻ on metal", "starting_structures": "45, of which 10 went to another place or bonding and 2 gave electrons to the conduction band", "hydrogen_is": "H on metal", "hydrogen": [{"nearest_O_Å": 2.409, "its_metals": "Zn at 1.66 Å (3 O), Ga at 1.81 Å (4 O)", "Bader_charge_e": -0.45}], "from_the_chosen_site_Å": 4.33, "film's_change": {"furthest_move": "Zn by 1.10 Å", "move_over_0.5_Å": "3 Zn and 1 O", "bonds_broken": "5 Zn–O", "bonds_made": "4 Zn–O"}, "atoms_within_3.5_Å_xyz": "H 0.00 0.00 0.00; Zn -0.43 0.39 1.56; Ga 1.38 -0.14 -1.17; O 0.94 1.78 -1.32; O 2.41 -0.95 0.11; O -2.16 -1.30 0.59; O 0.62 -1.15 -2.53; O 0.08 -1.17 2.63; Zn 1.62 -2.00 1.53; O 0.88 1.70 2.32; In 1.17 2.80 0.57; O -2.18 1.24 1.92; Zn -0.82 1.90 -2.42; Zn -1.23 -2.40 1.85", "H's_wavenumbers_cm⁻¹": [1558, 819, 691], "highest_filled_Kohn–Sham_level_with_over_8%_on_H,_where_near_or_over_the_valence_edge_eV": {"r²SCAN": -1.55, "HSE06": -2.5, "DD-PBE0": -3.44, "HISS": -3.38, "HSE06, relaxed": -2.54}, "formation_energy_eV": {"r²SCAN": 0.87, "HSE06": 0.78, "DD-PBE0": 0.37, "HISS": 0.43, "HSE06, relaxed": 0.75}, "of_which_the_images'_correction_in_r²SCAN_eV": 0.09, "to_add_for_a_free_energy_eV": {"for its H, against 0.05 bar of H₂": {"100 °C": 0.31}}}, {"charge": "−1", "searched_as": "a hydroxyl beside two trapped electrons", "starting_structures": "90, of which 6 went to another place or bonding, 26 gave electrons to the conduction band and 2 trapped their charge elsewhere in the film", "hydrogen_is": "a hydroxyl", "hydrogen": [{"nearest_O_Å": 0.973, "next_O_Å": 2.25, "between_those_O_Å": 3.14, "nearest_O's_metals": "Zn at 1.93 Å (4 O), In at 2.25 Å (5 O), In at 2.33 Å (4 O)", "Bader_charge_e": 0.6}], "trapped_electrons": {"of_the_highest_filled_level": "In with 4 O has 22% (and gains 0.61 e), In with 4 O has 14% (and gains 0.35 e)", "closest_of_those_metals": "In–In at 2.92 Å, against 5.06 in the perfect film"}, "from_the_chosen_site_Å": 3.42, "film's_change": {"furthest_move": "In by 2.18 Å", "move_over_0.5_Å": "1 In and 1 O", "bonds_broken": "2 In–O", "bonds_made": "1 In–O"}, "atoms_within_3.5_Å_xyz": "H 0.00 0.00 0.00; O -0.41 -0.40 0.79; O 1.76 0.37 -1.35; Zn 0.96 -1.08 1.96; O 0.01 2.24 1.18; O -0.19 -1.97 -1.67; Ga 0.72 -0.60 -2.45; In -1.86 1.36 1.30; In -1.62 -2.29 0.74; O -0.78 0.41 -2.78; O -2.78 -1.17 -0.59; Zn 3.12 -0.63 -0.44; O 2.71 -1.70 1.15; O -2.70 2.07 -0.59; O -0.36 -2.47 2.44", "H's_wavenumbers_cm⁻¹": [3609, 882, 696], "trapped_electrons'_Kohn–Sham_level_eV": {"r²SCAN": -0.08, "HSE06": -0.54, "DD-PBE0": -1.34, "HISS": -0.89, "HSE06, relaxed": -0.76}, "formation_energy_eV": {"r²SCAN": 0.52, "HSE06": 0.28, "DD-PBE0": -0.08, "HISS": 0.15, "HSE06, relaxed": 0.24}, "of_which_the_images'_correction_in_r²SCAN_eV": 0.09, "to_add_for_a_free_energy_eV": {"for its H, against 0.05 bar of H₂": {"100 °C": 0.44}}, "relaxed_at_+1,_in_r²SCAN_at_the_lower_cutoff": {"over_the_form_given_at_+1_eV": 0.64, "film's_furthest_atom_from_its_first_place_Å": 1.81}}], "level_(+1/−1)_from_the_conduction_edge_eV": {"r²SCAN": 0.62, "HSE06": 0.39, "DD-PBE0": 0.01, "HISS": 0.13, "HSE06, relaxed": 0.35}, "that_level_with_each_form_at_−1_eV": {"searched as H⁻ on metal": {"r²SCAN": 0.79, "HSE06": 0.63, "DD-PBE0": 0.23, "HISS": 0.26, "HSE06, relaxed": 0.61}, "searched as a hydroxyl beside two trapped electrons": {"r²SCAN": 0.62, "HSE06": 0.39, "DD-PBE0": 0.01, "HISS": 0.13, "HSE06, relaxed": 0.35}}, "that_level_with_the_lower_forms_one_hop_away_eV": {"r²SCAN": 0.66, "HSE06": 0.43, "DD-PBE0": 0.04, "HISS": 0.14, "HSE06, relaxed": 0.39}, "stable_charge_at_the_conduction_edge,_before_any_hop": {"r²SCAN": "+1", "HSE06": "+1", "DD-PBE0": "+1", "HISS": "+1", "HSE06, relaxed": "+1"}, "those_methods_agree_on_it": true, "notes": ["In the first form at −1, it settled outside the places or the bonding that were searched, and the values are for where it went.", "In the first form at −1, the film doesn't go back once the defect is undone, but in r²SCAN stays 0.17 eV over where it began.", "In the second form at −1, in r²SCAN, the highest filled level lies over the conduction edge or within 0.3 eV of it, so in a larger cell the band may take its electrons.", "In the second form at −1, the film doesn't go back once the defect is undone, but in r²SCAN stays 0.62 eV over where it began."], "note_on_the_runs": "A run of rough relaxations has up to four, with the time of all and the steps of the longest.", "run_times": ["rough r²SCAN relaxations of a search, in our DFT code, 46 runs (168 to 169 atoms): 55 to 2,157 s each on 4 vCPUs (AMD EPYC, Intel Xeon).", "relaxations with a learned potential, and not DFT, 2 runs (169 atoms): 8 to 9 s each on one shared H100.", "rough r²SCAN relaxations of a search, in our DFT code, 12 runs (168 to 169 atoms): 52 to 342 s each on 8 vCPUs (AMD EPYC, Intel Xeon).", "r²SCAN relaxation and single point, in our DFT code, 6 runs (168 to 169 atoms): 147 to 475 s each on 8 vCPUs (AMD EPYC, Intel Xeon).", "single points in HSE06, DD-PBE0, HISS, with the search for lower states, in our DFT code, 3 runs (168 to 169 atoms): 44 to 76 s each on one H200.", "HSE06 relaxation and single point, in our DFT code, 3 runs (168 to 169 atoms): 25 to 42 s each on one H200.", "r²SCAN force constants by finite differences, in our DFT code, 3 runs (169 atoms): 275 to 855 s each on 8 vCPUs (AMD EPYC, Intel Xeon).", "single points in HSE06, DD-PBE0, HISS, with the search for lower states, in our DFT code, 2 runs (169 atoms): 40 to 44 s each on one H100.", "HSE06 relaxation and single point, in our DFT code, 2 runs (169 atoms): 24 to 29 s each on one H100.", "the molecule H₂ in each method, in our DFT code (2 atoms): 114 s on 8 vCPUs (AMD EPYC).", "r²SCAN relaxation and single point, in our DFT code (168 atoms): 13 s on one H200.", "single points in r²SCAN, HSE06, DD-PBE0, HISS, with the search for lower states, in our DFT code (168 atoms): 118 s on one H200.", "single points in HSE06, with the search for lower states, in our DFT code (168 atoms): 38 s on one H200."]}